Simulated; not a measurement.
{"formula": "Tl4VCl7", "space_group": "C2/m", "property": "refractive index and optical absorption", "method": {"name": "r²SCAN+U+rVV10 by independent particles, moved to HSE06's gap, without excitons, local fields, phonons or spin–orbit coupling", "program": "dft", "known_error": "We have no test on magnets, and in our tests on 54 other crystals with direct gaps over 1.2 eV, it missed the refractive index measured below the gap by 3% on average."}, "notes": ["In a magnet one shift for all transitions is crude, and those within an ion's own shell, which colour many such crystals, are missing. If p, d or f levels of Tl form a band edge, spin–orbit coupling mixes them, which can brighten a weak or forbidden transition, though not one that parity forbids, and can shrink the spread between polarisations.", "HSE06 can hold up moments and open a false gap in a compound that is really a metal, as many with one d electron or a mixed valence are.", "The onsets share the error of HSE06's gap. In our tests on 44 magnetic insulators of 3d metals, HSE06 missed the measured gap, mostly an edge of absorption, by 0.7 eV on average, and was usually too wide.", "The remaining notes are on the crystal's structure and ground state.", "In our tests on five chlorides and bromides, the gap in r²SCAN with a U was up to 1.5 eV too narrow.", "r²SCAN+U+rVV10 can choose the wrong magnetic order, or give one to a crystal that really has none."], "caution": "Some of these results are doubtful; see the notes after them.", "values": {"refractive_index_at_long_wavelengths": 2.04, "electronic_permittivity": 4.16, "refractive_index_at_589_nm": 2.15, "refractive_index_at_589_nm_by_polarisation": {"along b": 2.07, "at 10° from c": 2.12, "nearly perpendicular to the bc plane": 2.25}, "birefringence_at_long_wavelengths": 0.1, "birefringence_at_589_nm": 0.181, "abbe_number": null, "onset_of_direct_absorption_at_1_per_μm_eV": 2.3, "onset_above_band_gap_eV": 0.23, "onset_of_direct_absorption_at_10_per_μm_eV": 4.6, "direct_absorption_at_589_nm_per_μm": 0.4, "efficiency_of_an_ideal_solar_cell_0.5_μm_thick_by_direct_absorption_percent": 12.7}, "structure": {"cell": {"a": 19.979, "b": 4.918, "c": 7.179, "beta": 104.04}, "sites": [["Tl", "4i", 0.3169, 0, 0.7627], ["Tl", "4i", 0.4212, 0, 0.3567], ["V", "2a", 0, 0, 0], ["Cl", "2b", 0, 0.5, 0], ["Cl", "4i", 0.061, 0, 0.3258], ["Cl", "4i", 0.1073, 0, 0.9138], ["Cl", "4i", 0.2752, 0, 0.3134]], "relaxed_in": "r²SCAN+U+rVV10 (U = 1 eV on V)", "starting_structure": "a calculated one from the Alexandria database"}, "ground_state": {"method": "r²SCAN+U+rVV10", "program": "dft", "energy_above_hull_meV_per_atom": 40, "magnetic_order": "antiferromagnetic"}, "notes_on_the_results": {"notes": ["Every transition is moved up by 0.94 eV, which makes the least direct gap 2.08 eV, as in HSE06. That is also its band gap, to within 0.02 eV.", "The transition across r²SCAN+U+rVV10's least direct gap is weak: its Kane energy 2|p|²/m is 0.03 eV, as a mean over polarisations. The first transition at that point whose mean Kane energy is 1 eV or more lies 2.92 eV higher.", "Some polarisation reaches 1 per μm at 2.10 eV, and each has done so by 2.86 eV. But they don't all reach it at once until 3.26 eV.", "Up to 9 eV, the mean ε₂, smoothed by 0.1 eV, has peaks of 0.76 at 3.7 eV and 6.4 at 6.8 eV.", "Light of 589 nm lies above the direct gap, so the index there is the real part of a complex one, which we haven't tested and which can change fast with the wavelength. The mean index rises by 0.0384 from 656 to 486 nm, for an Abbe number of 29.9, which doesn't count, since the crystal absorbs at or near those wavelengths.", "Sunlight (AM1.5G) offers 13.0 mA/cm² above the band gap of 2.07 eV, of which a film 500 nm thick on a mirror, with no reflection at its front, absorbs 7.9. With only the radiative loss of a perfect absorber with that gap, a film's efficiency would be 12.7%."]}, "run_times": {"this_property": ["HSE06 single point with band energies (24 atoms, 12 k-points, bands at 7 k-points, spin-polarised): 88 s on 32 vCPUs (Intel Xeon).", "r²SCAN+U+rVV10 single point with independent-particle optics (24 atoms, 60 k-points, 245 bands, k·p interpolation between the k-points, spin-polarised): 4.0 min on 16 vCPUs (Intel Xeon).", "r²SCAN+U+rVV10 single point with independent-particle optics (24 atoms, 60 k-points, 1 k-point for the optics, 48 empty bands, spin-polarised): 54 s on 16 vCPUs (AMD EPYC).", "Together these used 2.1 vCPU-hours."]}}